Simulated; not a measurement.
{"formula": "HgGa4Sb4Te", "space_group": "R3m", "property": "point defect", "of": {"defect": "Li on Hg's site"}, "method": {"name": "DD-RSH-CAM supercell at one k-point, with the atoms held where r²SCAN+rVV10 left them after a search in PBEsol, and corrected for its size", "program": "VASP 6.6.1, with our DFT code for the band gap and the permittivities, and pydefect 0.10.1 for the correction", "known_error": "Four deep acceptors' levels were 0.4 to 1.2 eV deeper than measured."}, "notes": ["Those differ slightly, which adds to the error of any difference between the runs, and can by itself fail a check.", "Charges from +1 to −1 were calculated, in a supercell of 70 atoms whose images lie 11.5 Å apart. There, at one mean-value k-point, away from Γ, VASP relaxed eight defect structures with PBEsol, and then, with r²SCAN+rVV10, the best at each charge that the defect held. A relaxation stops, often at its first step in the second functional, once it is predicted to gain under 4 meV more in the first or 8 meV in the second, and that gain is counted. One that runs out of steps may have up to 50 meV left. The size correction (after Kumagai and Oba) uses a static permittivity of 15.3 to 15.4 by axis, from our DFT code's perturbation theory with r²SCAN. That functional gives this crystal a direct gap of only 0.22 eV, so the permittivity is a rough one, from a coarse k-mesh that avoids the points of high symmetry.", "Only the nearest neighbours are listed, so longer bonds may be left out.", "A shallow level's depth isn't the hybrid's own, since the model takes its mass and permittivity from the study in r²SCAN.", "The remaining notes are on the crystal's structure and ground state.", "Without spin–orbit coupling, a narrow gap in r²SCAN+rVV10 of a compound of Sb, Te, Hg or Tl can be too wide as well as too narrow.", "With spin–orbit coupling a gap in r²SCAN+rVV10 is usually too narrow, so it needn't be nearer the real one than the gap without."], "caution": "Some of these results are doubtful; see the notes after them.", "structure": {"cell": {"a": 4.352, "c": 54.059}, "sites": [["Hg", "3a", 0, 0, 0], ["Ga", "3a", 0, 0, 0.196], ["Ga", "3a", 0, 0, 0.3993], ["Ga", "3a", 0, 0, 0.594], ["Ga", "3a", 0, 0, 0.7976], ["Sb", "3a", 0, 0, 0.0502], ["Sb", "3a", 0, 0, 0.245], ["Sb", "3a", 0, 0, 0.4483], ["Sb", "3a", 0, 0, 0.8466], ["Te", "3a", 0, 0, 0.6425]], "relaxed_in": "r²SCAN+rVV10", "starting_structure": "a calculated one, made by putting other elements into a structure from the Materials Project or the Crystallography Open Database and relaxing it with the learned potential PET-OMat"}, "values": {"host_band_gap_eV": 0.69, "stable_charges": [0, -1], "transition_levels": [{"charges": "0/-1", "above_valence_band_eV": 0.02, "below_conduction_band_eV": 0.66, "kind": "shallow acceptor"}]}, "ground_state": {"method": "r²SCAN+rVV10", "program": "our DFT code", "energy_above_hull_meV_per_atom": 15, "magnetic_order": "none"}, "notes_on_the_results": {"notes": ["VASP then ran DD-RSH-CAM on two of the defect's structures and on the perfect cell, with the atoms held. Those are the states that were stable in r²SCAN or might become so, and the hybrid hasn't tested any other charge. The valence-band top is the perfect cell's highest level, moved by r²SCAN's step from its k-point to the true top, and the gap of 0.7 eV is DD-RSH-CAM's by our DFT code. Spin–orbit coupling is left out, and may narrow that gap by up to a few tenths of an eV. DD-RSH-CAM's share of exact exchange falls from 100% at short range to 6% at long range, which is the inverse of the crystal's electronic permittivity, and is half way between at 0.4 Å.", "As the Fermi level rises through the gap, the defect's charge goes from 0 to −1. (0/−1) is shallow: no deeper state of its hole was found, and a hydrogen-like model with a calculated band mass of 0.36 free-electron masses binds it by roughly 0.021 eV. No positive state was found to be stable in the gap.", "Counting from the valence-band top, the study from r²SCAN+rVV10's energies, in HSE06's gap of 0.6 eV, has (0/−1) shallow, about 0.021 eV from the valence-band top by a hydrogen-like model.", "At a charge of −1, it has 3 Te at 2.63 Å and 1 Sb at 2.69 Å, where Hg had 1 Sb at 2.71 Å and 3 Te at 2.83 Å.", "In DD-RSH-CAM some of the charge is in a band at a charge of 0, so that state is left out.", "These further numbers aren't settled. A state at a charge of 0 isn't counted, since some of the charge is in a band. If it is counted, then by DD-RSH-CAM's own states, at 0 and −1, (0/−1) lies 0.01 eV inside the valence band. The energy of so spread a hole depends on the cell. At its one k-point, the perfect crystal's highest filled level lies 0.22 eV below the valence-band top, and the hole gains up to 0.09 eV by exchange with itself."]}, "run_times": {"this_property": ["Our DFT code, r²SCAN DFPT permittivity and Born charges with their ground state (10 atoms, 169 k-points, 1,352-point k-mesh for the density and further k-points of its own for the field's response): 4.0 min on 16 vCPUs (AMD EPYC).", "Our DFT code, RPA@r²SCAN dielectric matrix at one q-point with its ground state (10 atoms, 4 k-points, 1,233 empty bands, 150 eV screening cutoff): 29 s on 16 vCPUs (AMD EPYC).", "Our DFT code, DD-RSH-CAM single point (10 atoms, 64 k-points): 2.1 min on 16 vCPUs (Intel Xeon).", "Our DFT code, DD-RSH-CAM's screened stand-in single point with band energies, 2 runs (10 atoms, 64 k-points, bands at 3 k-points): 2.0 to 2.2 min each on 16 vCPUs (AMD EPYC).", "Our DFT code, r²SCAN single point, 2 runs (10 atoms): 8 s (49 k-points) and 14 s (169 k-points) on 4 vCPUs (AMD EPYC).", "Our DFT code, r²SCAN single point with band energies, 3 runs (10 atoms, 100 k-points): from 12 s (bands at 3 k-points) to 18 s (bands at 55 k-points) on 4 vCPUs (AMD EPYC), summing to 47 s.", "Our DFT code, HSE06 single point with band energies, 2 runs (10 atoms, 64 k-points, bands at 3 k-points): 2.3 to 2.4 min each on 16 vCPUs (AMD EPYC).", "Our DFT code, r²SCAN single point with band energies (10 atoms, 100 k-points, bands at 4 k-points): 12 s on 4 vCPUs (Intel Xeon 6975P-C).", "Our DFT code, r²SCAN DFPT permittivity and Born charges with their ground state (10 atoms, 25 k-points): 5.8 min on 4 vCPUs (AMD EPYC 9R45).", "Our DFT code, r²SCAN DFPT Γ-point phonons with their ground state (10 atoms, 25 k-points): 52 min on 4 vCPUs (Intel Xeon 6975P-C).", "pydefect, finite-size charge corrections, 8 runs: 2 s each on 4 vCPUs, summing to 16 s.", "Its runs, timed or not, include those on the perfect crystal, and the semilocal search for the defect's structures."]}}